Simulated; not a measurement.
{"formula": "Ta6MoCr", "space_group": "I4/mmm", "property": "Bader charges", "method": {"name": "r²SCAN, with Bader's analysis of the density", "program": "our DFT code", "known_error": "In our tests on over 100 crystals, our DFT code's and VASP's mean charges of an element differed by 0.01 e in the median, and by about 0.3 e at most, in perchlorates, where our DFT code's match a calculation with all the electrons."}, "notes": ["Sites are numbered by element in the order of the structure's list, and are given only where an element's atoms differ by 0.05 e or more.", "A Bader charge is not an oxidation state: in a salt it's usually smaller, and in an alloy it also counts how the atoms share the space.", "Our own script averages the atoms' charges, and gives any maximum of the density on a bond between two like atoms of a non-metal or metalloid to those atoms.", "Electrons between the atoms, as in an electride, count as an atom's unless the density has a maximum there.", "The values leave out spin–orbit coupling.", "The remaining notes are on the crystal's structure and ground state.", "r²SCAN puts the magnetic metals Cr, Fe and Co too low in energy beside many of their compounds, so one that has been made can seem unstable, most of all where that element is among its competing phases.", "r²SCAN can give a metal moments that are too large, or that the real one lacks, and can choose the wrong order."], "caution": "The crystal's structure or ground state is in some doubt; see the notes after the results.", "values": {"mean_charges_e": {"Ta": 0.14, "Mo": -0.71, "Cr": -0.13}, "charges_of_unlike_sites_e": {"Ta1": -0.01, "Ta2": 0.22}, "mean_basin_volumes_Å3": {"Ta": 17.3, "Mo": 18.2, "Cr": 13.8}}, "structure": {"cell": {"a": 4.545, "c": 13.157}, "sites": [["Ta", "4e", 0, 0, 0.2515], ["Ta", "8g", 0, 0.5, 0.1181], ["Mo", "2a", 0, 0, 0], ["Cr", "2b", 0, 0, 0.5]], "relaxed_in": "r²SCAN", "starting_structure": "a calculated one from the Alexandria database"}, "ground_state": {"method": "r²SCAN", "program": "our DFT code", "energy_above_hull_meV_per_atom": 56, "magnetic_order": "ferromagnetic", "kind_of_order_is_decided_in_this_method": false}, "notes_on_the_results": {"notes": ["The remaining notes are on the crystal's structure and ground state.", "The magnetic order is undecided, since the lowest states are too close to rank with confidence."]}, "run_times": {"this_property": ["Our DFT code, r²SCAN single point with Bader charges (8 atoms, 1,024 k-points, spin-polarised): 45 s on 16 vCPUs (AMD EPYC)."]}}